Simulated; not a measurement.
{"property": "hyperfine couplings of a paramagnetic defect, as ESR and ENDOR would see them", "host": "4H-SiC", "formula": "SiC", "defect": "B on a site of Si next to O on a site of C", "symbol": "B_Si–O_C", "charge": 0, "spin_S": "1/2", "lies_on": "the hexagonal site of C and the quasi-cubic site of Si", "method": "Every coupling is calculated by DFT, and not measured, in the plane-wave PAW program VASP 6.6.1 (a patched build), with the tensors as in Szász, Hornos, Marsman and Gali (Phys. Rev. B 88, 075202). Each is under its method's name: the screened hybrid HSE06; DD-PBE0, an unscreened hybrid with a share of 1/ε∞ = 0.151 of exact exchange (with ε∞ from r²SCAN in our DFT code); the meta-GGA r²SCAN; or the GGA PBEsol. With less exact exchange a trapped carrier tends to spread further. The cell has 160 sites, on r²SCAN's lattice from our DFT code, with the Γ point alone, a cutoff of 400 eV and the PAW files B, C, O and Si_GW. The starting structure and the spin came from an earlier search over sites, shapes and spins, in r²SCAN and HSE06 in our DFT code. HSE06 relaxed it at that spin, aiming at forces under 0.05 eV/Å. Each method was then made self-consistent at that one structure and spin, from HSE06's orbitals. To show the one k-point's error, which is probably smaller in the hybrids, PBEsol was also run on a 2×2×2 Monkhorst–Pack mesh. The contact term includes VASP's perturbative term for the core's polarisation at B, C and O, which VASP finds with a GGA's potential in every method. It leaves out the frozen core's polarisation at Si. The calculation is scalar-relativistic, with no spin–orbit coupling, and so has no g shift and no orbital term. It has no vibrations either. Nuclear spins, moments and abundances are from EasySpin's table, after Stone (IAEA INDC(NDS)-0658 and 0650).", "lab_check": "For nuclei other than transition-metal guests' own, the method passed its check against 73 measured couplings of 45 centres: HSE06's median error in a coupling's size was 7%, with 65 within 30%. DD-PBE0's was 7%, r²SCAN's 10% and PBEsol's 19%. HSE06's median error in 16 measured quadrupole couplings' sizes was 8%, and 58 of 71 centres had the point group of their source's model. Signs weren't checked, and many of the measured values were read from abstracts or from others' tables. Another 8 measured centres have no finished calculation.", "known_error": "In tests in HSE06 on a few centres, the largest coupling of the atom with the most spin changed by up to 7% in a cell twice as large (5 centres, in SiC, AlN, Si₃N₄ and HfO₂), by up to 3% with a higher cutoff and finer grids (9 centres), and by under 1% when relaxed further (10). In the first two of those tests, weaker couplings changed by up to 11% and 6%. All of those were at the Γ point. For five more centres in smaller cells of InGaZnO₄, In₂O₃ and ZnO, three of them at a mean-value point, the higher cutoff and finer grids changed none by over 4%. In narrower gaps the spin reaches further, and the errors are larger: for Se⁺ in Si, in PBEsol, 512 sites on a mesh changed the nearest Si's coupling by about 20%, and a weaker one by over a factor of two. Each PAW file was tested on a few small radicals or free ions, against all-electron X2C in PySCF in the same functional, with the coupling's operator by our own code. Each isotope below has VASP's error in a for the worst test with s-like spin, and for the worst with pure p or d spin, whose a comes from polarisation alone, where there was such a test. Those errors are percentages of the all-electron HSE06 value, and a positive one lies on the side away from zero. With p or d spin, much of r²SCAN's and PBEsol's difference from HSE06 in a is this error in the core's treatment, so b and the atoms' spins compare the functionals more fairly. The field gradients weren't tested in that way. Quadrupole couplings of B, Zn, Ga, Ge and In may be somewhat off. Searching 61 defects again, with three times the random moves, found a lower state at 7 of their 183 stable charges (4%).", "definitions": "Couplings are for H = S·A·I, with the state's whole spin S, and include the sign of the isotope's magnetic moment. The isotropic part a is the contact term. The axial part b is half of the dipolar principal value of largest size, so an axial tensor has a + 2b along its axis and a − b across it. At g = 2, 28.0 MHz splits a line by 1 mT. Vzz is the electric field gradient's principal value of largest size, and η is |Vxx − Vyy|/|Vzz|. In the methods other than HSE06, b and Vzz are from the principal values whose axes lie nearest to HSE06's. An atom's spin is the net spin, in electrons, of all the space that is nearer to it than to any other atom, so a vacancy's is shared among its neighbours. The parts by angular momentum are those within its PAW sphere, which misses much of a diffuse orbital and can take in some of a neighbour's. Places are in Å from the defect's middle. They and the axes are in the Cartesian frame of the primitive cell below. A small v is a vacancy.", "structure_in_HSE06": {"in_words": "One B lies 0.54 Å from a 4-fold site of Si, with 3 C at 1.65 Å. One O lies 0.37 Å from a 4-fold site of C, with 3 Si at 1.83 to 1.85 Å. Those two atoms are 2.79 Å apart.", "atoms_as_element_x_y_z_spin": ["B -1.14 -0.65 0.48 0.27", "O 1.14 0.65 -0.48 0.03", "C -0.74 -0.43 2.06 0.01", "C -2.17 0.40 -0.27 0.01", "C -0.74 -2.08 -0.27 0.01", "Si 0.88 0.51 -2.28 0.01", "Si 2.45 -0.40 0.27 0.03", "Si 0.88 2.32 0.27 0.03", "Si -2.25 -1.30 2.78 0.05"]}, "spin_on_all_atoms_by_element": {"HSE06": {"B": 0.27, "C": 0.2, "O": 0.03, "Si": 0.5}, "DD-PBE0": {"B": 0.25, "C": 0.21, "O": 0.03, "Si": 0.51}, "r²SCAN": {"B": 0.29, "C": 0.19, "O": 0.03, "Si": 0.49}, "PBEsol": {"B": 0.2, "C": 0.24, "O": 0.03, "Si": 0.53}, "PBEsol on the mesh": {"B": 0.21, "C": 0.25, "O": 0.03, "Si": 0.5}}, "isotopes": {"¹⁷O": {"I": "5/2", "γ/2π_MHz/T": -5.774, "Q_barn": -0.0256, "natural_abundance_percent": 0.038, "tests_on_radicals": {"with s-like spin": {"all_electron_a_in_HSE06_MHz": -275, "VASP's_error_percent": {"HSE06": 3, "r²SCAN": 15, "PBEsol": 6}}, "with pure p spin": {"all_electron_a_in_HSE06_MHz": -58.8, "VASP's_error_percent": {"HSE06": 5, "r²SCAN": 69, "PBEsol": 19}}, "VASP's_error_in_b_in_HSE06_percent": 2}}, "¹¹B": {"I": "3/2", "γ/2π_MHz/T": 13.663, "Q_barn": 0.04059, "natural_abundance_percent": 80.1, "tests_on_radicals": {"with s-like spin": {"all_electron_a_in_HSE06_MHz": 375, "VASP's_error_percent": {"HSE06": 1, "r²SCAN": 2, "PBEsol": 4}}, "with pure p spin": {"all_electron_a_in_HSE06_MHz": -22.0, "VASP's_error_percent": {"HSE06": 99, "r²SCAN": -81, "PBEsol": 5}}, "VASP's_error_in_b_in_HSE06_percent": 2}}, "²⁹Si": {"I": "1/2", "γ/2π_MHz/T": -8.465, "natural_abundance_percent": 4.6832, "tests_on_radicals": {"with s-like spin": {"all_electron_a_in_HSE06_MHz": -416, "VASP's_error_percent": {"HSE06": 1, "r²SCAN": -5, "PBEsol": 2}}, "with pure p spin": {"all_electron_a_in_HSE06_MHz": -145, "VASP's_error_percent": {"HSE06": 3, "r²SCAN": -15, "PBEsol": 8}}, "VASP's_error_in_b_in_HSE06_percent": -1}}, "¹³C": {"I": "1/2", "γ/2π_MHz/T": 10.708, "natural_abundance_percent": 1.07, "tests_on_radicals": {"with s-like spin": {"all_electron_a_in_HSE06_MHz": 288, "VASP's_error_percent": {"HSE06": 1, "r²SCAN": 9, "PBEsol": 5}}, "with pure p spin": {"all_electron_a_in_HSE06_MHz": 83.2, "VASP's_error_percent": {"HSE06": 5, "r²SCAN": 40, "PBEsol": 19}}, "VASP's_error_in_b_in_HSE06_percent": 3}}}, "about_the_shells": "No symmetry was imposed on the runs. The approximate point group has those of the crystal's operations that keep the nearby atoms within 0.07 Å (0.2 Å in a flexible network, if its bonds match), and the main spins and their couplings within 15%, in HSE06 or on a mesh if one was run. Spins and tensors are averaged over it, since the supercell and its k-point often have less symmetry than the defect. Where they split like nuclei by more than that, the group found is too low. A shell is the nuclei of one element that lie about as far from the defect's middle and whose principal values match within about 5% of the largest, by symmetry or by chance. Its values are their mean, and its place, neighbours and axis are those of one of them. Only the defect's own atoms, those with the most spin and the most strongly coupled are given, and none that lies nearly as close to the defect's image in the next cell. The values are for one frozen structure, whose spin can be gathered on fewer atoms than ESR finds. A real centre that hops or tunnels between like distortions shows their average, and one on another of the host's sites may differ.", "approximate_point_group": "Cs", "shells": [{"nucleus": "¹⁷O", "count": 1, "role": "the defect's own", "place_Å": "1.14 0.65 -0.48", "from_the_nearest_atom_with_the_most_spin_Å": 2.79, "neighbours": "3 Si at 1.83 to 1.85 Å", "spin_on_each_atom": {"HSE06": 0.028, "DD-PBE0": 0.028, "r²SCAN": 0.028, "PBEsol": 0.029, "PBEsol on the mesh": 0.028}, "spin_in_its_sphere_in_HSE06": {"s": 0.009, "p": 0.004}, "isotropic_a_MHz": {"HSE06": -92.8, "DD-PBE0": -97.4, "r²SCAN": -89.2, "PBEsol": -105, "PBEsol on the mesh": -98.0}, "core's_part_of_a_in_HSE06_MHz": -1.28, "axial_b_MHz": {"HSE06": -1.28, "DD-PBE0": -1.23, "r²SCAN": -1.39, "PBEsol": -1.08, "PBEsol on the mesh": -0.97}, "principal_values_in_HSE06_MHz": [-95.3, -91.8, -91.2], "axis_of_b_in_HSE06": "-0.55 -0.32 0.77", "quadrupole_coupling_eQVzz/h_MHz": {"HSE06": 6.54, "DD-PBE0": 6.43, "r²SCAN": 6.44, "PBEsol": 6.09, "PBEsol on the mesh": 6.17}, "η_in_HSE06": 0.06}, {"nucleus": "¹¹B", "count": 1, "role": "the defect's own and the one with the most spin in HSE06", "place_Å": "-1.14 -0.65 0.48", "neighbours": "3 C at 1.65 Å", "spin_on_each_atom": {"HSE06": 0.272, "DD-PBE0": 0.252, "r²SCAN": 0.291, "PBEsol": 0.196, "PBEsol on the mesh": 0.214}, "spin_in_its_sphere_in_HSE06": {"s": 0.013, "p": 0.135}, "isotropic_a_MHz": {"HSE06": 34.1, "DD-PBE0": 31.3, "r²SCAN": 63.7, "PBEsol": 23.3, "PBEsol on the mesh": 23.1}, "core's_part_of_a_in_HSE06_MHz": -24.6, "axial_b_MHz": {"HSE06": 17.7, "DD-PBE0": 16.6, "r²SCAN": 19.7, "PBEsol": 13.0, "PBEsol on the mesh": 14.3}, "principal_values_in_HSE06_MHz": [69.4, 16.6, 16.3], "axis_of_b_in_HSE06": "0.81 0.47 -0.34", "quadrupole_coupling_eQVzz/h_MHz": {"HSE06": 2.46, "DD-PBE0": 2.51, "r²SCAN": 2.23, "PBEsol": 2.65, "PBEsol on the mesh": 2.52}, "η_in_HSE06": 0.02}, {"nucleus": "²⁹Si", "count": 2, "place_Å": "-3.76 -0.42 0.30", "from_the_nearest_atom_with_the_most_spin_Å": 2.64, "neighbours": "4 C at 1.88 to 1.90 Å", "spin_on_each_atom": {"HSE06": 0.036, "DD-PBE0": 0.034, "r²SCAN": 0.034, "PBEsol": 0.029, "PBEsol on the mesh": 0.031}, "spin_in_its_sphere_in_HSE06": {"s": 0.004, "p": 0.004, "d": 0.009}, "isotropic_a_MHz": {"r²SCAN": -43.1, "PBEsol on the mesh": -27.7}, "axial_b_MHz": {"HSE06": -1.72, "DD-PBE0": -1.59, "r²SCAN": -1.88, "PBEsol": -1.24, "PBEsol on the mesh": -1.38}, "principal_values_in_HSE06_MHz": [-44.7, -40.0, -39.2], "axis_of_b_in_HSE06": "-0.03 0.76 -0.65"}, {"nucleus": "²⁹Si", "count": 2, "place_Å": "0.80 -3.02 0.29", "from_the_nearest_atom_with_the_most_spin_Å": 3.06, "neighbours": "4 C at 1.88 to 1.90 Å", "spin_on_each_atom": {"HSE06": 0.022, "DD-PBE0": 0.022, "r²SCAN": 0.022, "PBEsol": 0.022, "PBEsol on the mesh": 0.019}, "spin_in_its_sphere_in_HSE06": {"s": 0.004, "p": 0.006, "d": 0.002}, "isotropic_a_MHz": {"r²SCAN": -39.7, "PBEsol": -40.1, "PBEsol on the mesh": -30.4}, "axial_b_MHz": {"HSE06": -2.14, "DD-PBE0": -2.13, "r²SCAN": -2.3, "PBEsol": -1.99, "PBEsol on the mesh": -1.77}, "principal_values_in_HSE06_MHz": [-42.6, -36.4, -36.0], "axis_of_b_in_HSE06": "0.26 -0.22 0.94"}, {"nucleus": "¹³C", "count": 1, "place_Å": "-2.25 -1.30 4.69", "from_the_nearest_atom_with_the_most_spin_Å": 4.41, "neighbours": "4 Si at 1.88 to 1.92 Å", "spin_on_each_atom": {"HSE06": 0.016, "DD-PBE0": 0.015, "r²SCAN": 0.016, "PBEsol": 0.014, "PBEsol on the mesh": 0.015}, "spin_in_its_sphere_in_HSE06": {"s": 0.004, "p": 0.007}, "isotropic_a_MHz": {"HSE06": 29.0, "DD-PBE0": 27.6, "r²SCAN": 29.1, "PBEsol": 24.3, "PBEsol on the mesh": 23.0}, "core's_part_of_a_in_HSE06_MHz": -0.59, "axial_b_MHz": {"HSE06": 1.21, "DD-PBE0": 1.17, "r²SCAN": 1.25, "PBEsol": 1.06, "PBEsol on the mesh": 1.29}, "principal_values_in_HSE06_MHz": [31.4, 27.9, 27.6], "axis_of_b_in_HSE06": "-0.13 -0.08 0.99"}, {"nucleus": "¹³C", "count": 2, "place_Å": "-2.23 -4.84 -0.34", "from_the_nearest_atom_with_the_most_spin_Å": 4.4, "neighbours": "4 Si at 1.88 to 1.90 Å", "spin_on_each_atom": {"HSE06": 0.012, "DD-PBE0": 0.011, "r²SCAN": 0.012, "PBEsol": 0.01, "PBEsol on the mesh": 0.012}, "spin_in_its_sphere_in_HSE06": {"s": 0.004, "p": 0.004}, "isotropic_a_MHz": {"HSE06": 24.9, "DD-PBE0": 24.1, "r²SCAN": 25.1, "PBEsol": 21.8, "PBEsol on the mesh": 20.3}, "core's_part_of_a_in_HSE06_MHz": -0.25, "axial_b_MHz": {"HSE06": 0.86, "DD-PBE0": 0.82, "r²SCAN": 0.89, "PBEsol": 0.7, "PBEsol on the mesh": 0.87}, "principal_values_in_HSE06_MHz": [26.7, 24.1, 24.1], "axis_of_b_in_HSE06": "0.22 0.81 0.54"}, {"nucleus": "²⁹Si", "count": 2, "caution": "Some of these results are doubtful; see the notes after them.", "place_Å": "0.88 2.32 0.27", "from_the_nearest_atom_with_the_most_spin_Å": 3.6, "neighbours": "1 O at 1.85 Å and 3 C at 1.85 to 1.86 Å", "spin_on_each_atom": {"HSE06": 0.035, "DD-PBE0": 0.037, "r²SCAN": 0.034, "PBEsol": 0.042, "PBEsol on the mesh": 0.035}, "spin_in_its_sphere_in_HSE06": {"s": 0.002, "p": 0.011, "d": 0.002}, "isotropic_a_MHz": {"HSE06": -17.7, "DD-PBE0": -20.4, "r²SCAN": -22.5, "PBEsol": -26.8, "PBEsol on the mesh": -16.3}, "axial_b_MHz": {"HSE06": -3.8, "DD-PBE0": -4.17, "r²SCAN": -3.72, "PBEsol": -4.77, "PBEsol on the mesh": -3.93}, "principal_values_in_HSE06_MHz": [-25.3, -14.3, -13.6], "axis_of_b_in_HSE06": "0.22 0.90 0.39", "notes_on_the_results": {"caution": ["Between the one k-point and the mesh, PBEsol differs by over a third in this shell's largest hyperfine coupling, so every method is rough there."]}}, {"nucleus": "²⁹Si", "count": 1, "place_Å": "-2.25 -1.30 2.78", "from_the_nearest_atom_with_the_most_spin_Å": 2.63, "neighbours": "4 C at 1.88 to 1.92 Å", "spin_on_each_atom": {"HSE06": 0.046, "DD-PBE0": 0.043, "r²SCAN": 0.044, "PBEsol": 0.037, "PBEsol on the mesh": 0.035}, "spin_in_its_sphere_in_HSE06": {"s": 0.001, "p": 0.006, "d": 0.01}, "isotropic_a_MHz": {"PBEsol": -6.09, "PBEsol on the mesh": -10.5}, "axial_b_MHz": {"HSE06": -2.47, "DD-PBE0": -2.33, "r²SCAN": -2.64, "PBEsol": -1.96, "PBEsol on the mesh": -1.56}, "principal_values_in_HSE06_MHz": [-15.2, -8.2, -7.3], "axis_of_b_in_HSE06": "0.65 0.37 0.66"}], "agreement_between_methods": {"about": "Each is against HSE06. The overlap is 1 − Σ|s − s′|/Σ(|s| + |s′|) over all atoms, and is 1 where their spins are the same. The counts and the mean are over the shells above that have a principal value of 5 MHz or more in HSE06, and the mean is of the changes' sizes, in the principal value whose axis lies nearest to that of HSE06's largest.", "DD-PBE0": {"overlap_of_the_atoms'_spins": 0.97, "shells_with_the_same_sign_of_a": "8 of 8", "same_strongest_shell": true, "mean_change_in_the_largest_principal_value_percent": 6}, "r²SCAN": {"overlap_of_the_atoms'_spins": 0.97, "shells_with_the_same_sign_of_a": "8 of 8", "same_strongest_shell": false, "mean_change_in_the_largest_principal_value_percent": 13}, "PBEsol": {"overlap_of_the_atoms'_spins": 0.88, "shells_with_the_same_sign_of_a": "8 of 8", "same_strongest_shell": true, "mean_change_in_the_largest_principal_value_percent": 20}}, "host_crystal": {"space_group": "P6_3mc", "primitive_cell_Å": ["3.0779 0.0000 0.0000", "-1.5390 2.6655 0.0000", "0.0000 0.0000 10.0772"], "supercell_matrix": [[0, 4, 0], [2, -1, -1], [-5, -2, 0]], "nearest_image_Å": 12.3}, "run_times": ["a rough start in PBEsol or PBEsol+U, an HSE06 relaxation, and the couplings in HSE06 and then in the three other methods, and in PBEsol on a mesh, in VASP (160 atoms): 3,159 s on 16 vCPUs (Intel Xeon)."]}